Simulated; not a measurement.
{"formula": "CaAgAs", "space_group": "Pnma", "property": "Bader charges", "method": {"name": "r²SCAN, with Bader's analysis of the density", "program": "our DFT code", "known_error": "In our tests on over 100 crystals, our DFT code's and VASP's mean charges of an element differed by 0.01 e in the median, and by about 0.3 e at most, in perchlorates, where our DFT code's match a calculation with all the electrons."}, "notes": ["A Bader charge is not an oxidation state: in a salt it's usually smaller, and in an alloy it also counts how the atoms share the space.", "Our own script averages the atoms' charges, and gives any maximum of the density on a bond between two like atoms of a non-metal or metalloid to those atoms."], "caution": "The crystal's structure or ground state is in some doubt; see the notes after the results.", "values": {"mean_charges_e": {"Ca": 1.41, "Ag": -0.12, "As": -1.29}, "mean_basin_volumes_Å3": {"Ca": 13.9, "Ag": 21.4, "As": 29.0}}, "structure": {"cell": {"a": 7.294, "b": 4.285, "c": 8.241}, "sites": [["Ca", "4c", 0.0339, 0.25, 0.1838], ["Ag", "4c", 0.1341, 0.25, 0.558], ["As", "4c", 0.2496, 0.25, 0.8752]], "relaxed_in": "r²SCAN", "starting_structure": "a calculated one from the Open Quantum Materials Database"}, "ground_state": {"method": "r²SCAN", "program": "our DFT code", "energy_above_hull_meV_per_atom": 14, "magnetic_order": "none"}, "notes_on_the_results": {"notes": ["The remaining notes are on the crystal's structure and ground state.", "The crystal lies 14 meV per atom above another structure of this formula, a measured one (COD 7209305) in space group P-62m.", "In r²SCAN, a gap as narrow as this crystal's is often half the real one, or less."]}, "run_times": {"this_property": ["Our DFT code, r²SCAN single point with Bader charges (12 atoms, 160 k-points): 26 s on 4 vCPUs (AMD EPYC)."]}}